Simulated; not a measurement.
{"formula": "Sr2CeS4", "space_group": "Pbam", "property": "spin–orbit splittings at the band edges", "method": {"name": "r²SCAN with spin–orbit coupling", "program": "dft", "known_error": "In our tests on 11 semiconductors with no atom heavier than tellurium, r²SCAN's split-off energies were typically 5% under the measured ones (in Carrier and Wei, arXiv:cond-mat/0403409), while its gaps are usually too narrow, and its spin splittings have had only one test against measurement (Sakano et al., arXiv:1205.3005)."}, "notes": ["The bands, and so the gap, were made self-consistent with spin–orbit coupling, with no atom moved.", "The crystal has an inversion, which with time reversal keeps every level twofold, so no band's spins are split.", "Coordinates of k are in the reciprocal axes of the conventional cell.", "The remaining notes are on the crystal's structure and ground state.", "r²SCAN leaves the 4f electron of trivalent Ce at the Fermi level, which can make an insulator a metal. A partly filled 4f shell has several states in r²SCAN, and a calculation can end in one that is up to 0.1 eV per atom above the lowest.", "The gap in r²SCAN+rVV10 is typically 20 to 30% too narrow, by our tests."], "caution": "The crystal's structure or ground state is in some doubt; see the notes after the results.", "values": {"r²SCAN_gap_without_the_coupling_eV": 1.36, "r²SCAN_gap_with_the_coupling_eV": 1.24, "valence_top_at": "near k = (0.15, 0.21, 0)", "conduction_bottom_at": "near k = (0.33, 0, 0.5)", "valence_spin_splitting_meV": 0, "valence_spin_splitting_coefficient_α_eV_Å": 0, "conduction_spin_splitting_meV": 0, "conduction_spin_splitting_coefficient_α_eV_Å": 0}, "structure": {"cell": {"a": 7.352, "b": 11.97, "c": 4.243}, "sites": [["Sr", "4g", 0.0842, 0.3166, 0], ["Ce", "2b", 0, 0, 0.5], ["S", "4g", 0.2316, 0.0482, 0], ["S", "4h", 0.1358, 0.7937, 0.5]], "relaxed_in": "r²SCAN+rVV10", "starting_structure": "a calculated one from the Alexandria database"}, "ground_state": {"method": "r²SCAN+rVV10", "program": "dft", "energy_above_hull_meV_per_atom": 22, "magnetic_order": "none"}, "notes_on_the_results": {"notes": ["Without the coupling, neither edge is a threefold level that lies clear of the other bands, so no split-off energy is given.", "The remaining notes are on the crystal's structure and ground state.", "Its Ce comes out tetravalent, with no moment, which is doubtful in a compound without N, O, F or Cl: in our tests Ce was trivalent in all 30 such compounds that had a gap and a measured structure, though most of their formulas ask for that. So the real crystal, if it exists, may have moments on Ce, and then a narrower gap or none, whatever the method's usual error."]}, "run_times": {"this_property": ["r²SCAN single point, 2 runs (14 atoms): 13 s (30 k-points) and 39 s (120 k-points) on 4 vCPUs (Intel Xeon).", "r²SCAN single point with band energies (14 atoms, 30 k-points, bands at 68 k-points): 18 s on 16 vCPUs (Intel Xeon).", "r²SCAN single point with band energies, 4 runs (14 atoms, 30 k-points): from 19 s (bands at 20 k-points) to 28 s (bands at 33 k-points) on 4 vCPUs (Intel Xeon), summing to 90 s.", "r²SCAN+SOC single point with band energies (14 atoms, 30 k-points, with a search for the band edges over many further k-points): 28 s on 16 vCPUs (Intel Xeon).", "Together these used 22 vCPU-minutes."]}}